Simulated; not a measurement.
{"formula": "YCu3Te3", "space_group": "R-3", "property": "Bader charges", "method": {"name": "r²SCAN, with Bader's analysis of the density", "program": "our DFT code", "known_error": "In our tests on over 100 crystals, our DFT code's and VASP's mean charges of an element differed by 0.01 e in the median, and by about 0.3 e at most, in perchlorates, where our DFT code's match a calculation with all the electrons."}, "notes": ["A Bader charge is not an oxidation state: in a salt it's usually smaller, and in an alloy it also counts how the atoms share the space.", "Our own script averages the atoms' charges, and gives any maximum of the density on a bond between two like atoms of a non-metal or metalloid to those atoms.", "The values leave out spin–orbit coupling.", "The remaining notes are on the crystal's structure and ground state.", "r²SCAN puts Cu's and Ag's filled d levels too high, so such a compound's gap is typically 0.6 to 1.1 eV too narrow, and can close.", "With spin–orbit coupling a gap in r²SCAN is usually too narrow, so it needn't be nearer the real one than the gap without."], "caution": "The crystal's structure or ground state is in some doubt; see the notes after the results.", "structure": {"cell": {"a": 7.406, "c": 21.116}, "sites": [["Y", "6c", 0, 0, 0.163], ["Cu", "18f", 0.0216, 0.3706, 0.6271], ["Te", "18f", 0.0069, 0.3207, 0.4173]], "relaxed_in": "r²SCAN", "starting_structure": "a calculated one from the Materials Project"}, "values": {"mean_charges_e": {"Y": 1.8, "Cu": 0.22, "Te": -0.82}, "mean_basin_volumes_Å3": {"Y": 16.2, "Cu": 15.4, "Te": 34.9}}, "ground_state": {"method": "r²SCAN", "program": "our DFT code", "energy_above_hull_meV_per_atom": 45, "magnetic_order": "none"}, "notes_on_the_results": {"notes": ["The remaining notes are on the crystal's structure and ground state.", "Another structure of this formula, one built by analogy with a form of ErCu₃Te₃, in space group Pnnm, lies 30 meV per atom below the crystal."]}, "run_times": {"this_property": ["Our DFT code, r²SCAN single point with Bader charges (14 atoms, 5×5×5 k-mesh): 33 s on 4 vCPUs (AMD EPYC)."]}}